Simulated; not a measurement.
{"formula": "Cr4Fe5", "space_group": "I4/mmm", "property": "relaxed structure and formation energy", "method": {"name": "r²SCAN", "program": "dft", "known_error": "On magnetic metals in our tests, it missed measured formation enthalpies by 0.08 eV per atom and volumes by 2% on average. Its competing phases and elements may have used any of our builds. Put on one zero, their energies agreed within 0.13 meV per atom in nine of ten, but about one magnetic run in fifty ended in another state."}, "notes": ["A learned potential took the relaxation's first steps, and DFT finished it. No distortion of lower symmetry was looked for, except any that an order of spins or orbitals brings, so the crystal may be unstable against one.", "The hull is built from a list of measured and predicted phases of these elements, in the same method. Most of those were relaxed by a learned potential and then loosely by DFT, which in a few left the potential's cell as it was.", "In our tests the cohesive energies of 22 transition metals missed by 0.4 eV per atom on average, and a compound carries its elements' errors in proportion.", "The states at the Fermi level are averaged over about 0.1 eV.", "A label such as Fe1 counts that element's sites, in the structure's order.", "The formation energy is relative to antiferromagnetic bcc Cr and ferromagnetic bcc Fe.", "Our list of phases has no other structure of this formula, so none was compared.", "r²SCAN puts the magnetic metals Cr, Fe and Co too low in energy beside many of their compounds, so one that has been made can seem unstable, most of all where that element is among its competing phases. In our tests, the formation energies of CoSb, Co₂P, Zr₂Co, HfCo₂, FeGe, FeSi and Cr₃Si lay about 0.1 to 0.2 eV per atom above measured ones, but those of Pt's alloys with Cr or Fe (CrPt₃, FePt, FePt₃ and Fe₃Pt) lay about as far below.", "r²SCAN can give a metal moments that are too large, or that the real one lacks, and can choose the wrong order."], "caution": "Some of these results are doubtful; see the notes after them.", "values": {"formation_energy_eV_per_atom": 0.182, "energy_above_hull_meV_per_atom": 182, "cohesive_energy_eV_per_atom": 3.96, "band_gap_eV": 0.0, "states_at_fermi_level_per_eV_per_atom": 0.58, "unenhanced_sommerfeld_coefficient_mJ_per_K2_per_mol_of_atoms": 1.36, "density_g_per_cm3": 7.52, "volume_Å3_per_atom": 11.96, "magnetic_order": "ferrimagnetic", "kind_of_order_is_decided_in_this_method": true, "net_moment_μB_per_formula_unit": 12.16, "dimensions_of_bonding": 3, "is_polar": false, "nearest_neighbours_Å": {"Cr–Cr": 2.45, "Fe–Fe": 2.49}, "neighbours": {"Cr": "7 Cr (4 at 2.45, 1 at 2.80 and 2 at 2.91 Å) and 7 Fe (4 at 2.52, 2 at 2.87 and 1 at 2.90 Å)", "Fe1": "10 Fe (8 at 2.49 and 2 at 2.91 Å) and 4 Cr at 2.90 Å", "Fe2": "8 Fe (4 at 2.49 to 2.50 and 4 at 2.87 to 2.91 Å) and 6 Cr (4 at 2.52 and 2 at 2.87 Å)"}, "lowest_mixture_of_other_formulas": [{"formula": "Fe", "share_of_atoms": 0.556}, {"formula": "Cr", "share_of_atoms": 0.444}], "energy_above_that_mixture_meV_per_atom": 182}, "structure": {"cell": {"a": 8.606, "c": 2.907}, "sites": [["Cr", "8i", 0.3375, 0, 0], ["Fe", "2a", 0, 0, 0], ["Fe", "8h", 0.3334, 0.3334, 0]], "relaxed_in": "r²SCAN", "before_relaxation": {"source": "a calculated one from the Alexandria database", "space_group": "I4/mmm", "cell": {"a": 8.438, "c": 2.881}, "sites": [["Cr", "8i", 0.3367, 0, 0], ["Fe", "2a", 0, 0, 0], ["Fe", "8h", 0.3338, 0.3338, 0]]}}, "notes_on_the_results": {"notes": ["In its magnetic order, a distortion strains the crystal by up to 0.8% and shifts atoms by up to 0.03 Å, which is averaged out in the structure that is given.", "The search for the ground state also went on from the structure and moments of another calculation of this crystal, which had ended lower than its usual starts, and whose times aren't counted here."]}, "run_times": {"relaxation_and_ground_state": ["The learned potential PET-OMat, first guess at the structure, which DFT may not use (9 atoms): 7 s on 4 vCPUs (AMD EPYC).", "r²SCAN single point, 20 runs: from 10 s (9 atoms, 80 k-points, spin-polarised) to 56 s (18 atoms, 162 k-points, spin-polarised, light settings) on 4 vCPUs (Intel Xeon), summing to 8.2 min.", "r²SCAN single point, 7 runs (spin-polarised): from 10 s (9 atoms, 768 k-points) to 54 s (18 atoms, 432 k-points) on 16 vCPUs, summing to 2.2 min.", "r²SCAN relaxation, 8 runs (spin-polarised): from 7 s (9 atoms, 375 k-points, 6 steps) to 44 s (9 atoms, 324 k-points, 11 steps) on 16 vCPUs, summing to 2.2 min.", "r²SCAN single point, 5 runs (9 atoms, spin-polarised): from 38 s (81 k-points) to 4.7 min (375 k-points, light settings) on 4 vCPUs (Intel Xeon), summing to 7.8 min.", "r²SCAN single point (9 atoms, 375 k-points, spin-polarised, light settings): 5.3 min on 16 vCPUs (Intel Xeon).", "r²SCAN relaxation, 5 runs (9 atoms, spin-polarised): from 49 s (375 k-points, 6 steps) to 3.7 min (375 k-points, 10 steps) on 4 vCPUs (Intel Xeon), summing to 7.9 min.", "r²SCAN single point, 13 runs (spin-polarised): from 12 s (9 atoms, 375 k-points, light settings) to 2.4 min (9 atoms, 864 k-points) on 4 vCPUs (Intel Xeon), summing to 12 min.", "r²SCAN single point, with its SCF unconverged (9 atoms, 375 k-points, spin-polarised, light settings): 9.1 min on 4 vCPUs (Intel Xeon).", "r²SCAN relaxation (9 atoms, 324 k-points, spin-polarised, 22 steps): 15 min on 4 vCPUs (Intel Xeon).", "r²SCAN single point with band energies (9 atoms, 768 k-points, bands at 378 k-points, spin-polarised): 95 s on 4 vCPUs (Intel Xeon).", "Together these used 6.7 vCPU-hours."]}}